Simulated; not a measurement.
{"material": "amorphous Si₀.₈Al₀.₂O₁.₉ on Si", "family": "amorphous insulators on silicon, germanium and other cubic channels", "design": {"channel": "Si", "host": "Si", "guest": "Al", "share": 0.2, "nitrogen": 0}, "what": "one periodic stack of amorphous Si₀.₈Al₀.₂O₁.₉ and Si(001), with two interfaces", "formula": "Al8O92Si120", "method": "A stack is periodic, with two abrupt interfaces on Si(001), and has no native oxide, interlayer, hydrogen or fixed charge. The insulator has just enough extra anions to take the electrons of the faces' cut bonds. The insulator was melted and quenched between the faces by the learned potential PET-MAD, with every mass set to 25 u, under restraints that keep the channel whole, its back bonds free of anions, the anions apart and the film unpolarised. Then r²SCAN relaxed it for up to about eight steps at one k-point, with the channel's inner planes held, and lined up the two sides by the potentials at their atoms. The insulator's edges are medians over 6 cells of the glass alone, which PET-MAD quenched and r²SCAN relaxed. They are from PBE0 with 1/ε∞ of exact exchange, in one snapshot of PET-MAD's zero-point and 300 K vibrations. The channel's edges are HSE06's at r²SCAN's lattice, with the valence edge raised as spin–orbit coupling raises r²SCAN's. The code is our DFT code, but for the channel's lattice and spin–orbit shift and the glass's ε∞, which are VASP's.", "check_against_measurements": {"summary": "This method failed its check, against internal photoemission from one group on 12 channels and photoemission from seven groups on silicon. Between channels, a change in the insulator's conduction edge over the channel's valence edge was 0.68 eV off (root mean square), where 0.5 was allowed and predicting no change gives 0.70. A change of insulator was 0.69 eV off for electrons, against 0.64, and 0.87 for holes, against 0.92. Without silica, both were about twice as far off as predicting no change. Against internal photoemission, the conduction edges of insulators other than silica lay 0.5 eV too low on silicon, on average, and 0.5 eV too high on germanium. Barriers for holes were 0.7 eV too high on average, and Al₂O₃'s and HfO₂'s on silicon 0.9 to 2.3 eV too high. Nine of the alloy channels weren't compared, SiGe among them. The channel's gap, which the barrier for electrons subtracts, is unchecked, as are the density, the permittivity and the bonds.", "properties": {}}, "caveats": ["The potential feels no long-range field, and it sets where the ions near the interface end up, and so the interface's dipole. Melting eight pairs again in r²SCAN moved their mean barriers by up to 0.7 eV, and the standard errors leave that out.", "A stack has a gap if r²SCAN gives it over 0.3 eV at its one k-point. The others are averaged in, and the mean is unsound if they are the majority.", "By our own rule, a cell is partly crystallised if its cations' strongest Bragg peak is over half a perfect crystal's. Glassy ones have 0.15 to 0.4 of it, and some lie between.", "The hybrid's gaps of these glasses can miss those of real films by about 2 eV either way. Silica's is 9.9 eV against a measured 8.9 (Afanas'ev and Stesmans, 2000)."], "against_photoemission": "This very pair wasn't compared. In the check's SiO₂ on Si, the insulator's conduction edge over the channel's valence edge is 0.11 eV below the median of 3 series of measurements (whose values span 0.2 eV), and the barrier for holes is 1.13 eV above the median of 5 series of measurements (whose values span 0.5 eV). This design may miss by another amount.", "this_stack": {"electron_barrier_ev": 2.586, "hole_barrier_ev": 5.274, "r2scan_gap_at_one_k_point_ev": 1.261}, "mean_of_all_stacks": {"electron_barrier_ev": 2.781, "hole_barrier_ev": 5.078, "percent_with_a_gap": 80.0}, "partly_crystallised": false, "strongest_bragg_peak_of_the_cations": 0.204, "mean_atom_of_the_channel_faces": {"bonds_to_insulator_anions": 2.062, "bonds_to_insulator_cations": 0.0, "bonds_along_the_face": 0.0, "share_with_under_four_bonds": 0.0}, "largest_force_left_ev_angstrom": 0.071, "quench_ps": 13.8, "structure_from_learned_potential": {"lattice_angstrom": [[10.88, 0.0, 0.0], [0.0, 10.88, 0.0], [0.0, 0.0, 30.403]], "sites_fractional": [["Si", 0.0389, 0.0119, 0.4431], ["Si", 0.2239, 0.2324, 0.4459], ["Si", 0.9953, 0.4677, 0.4479], ["Si", 0.2848, 0.7817, 0.4506], ["Si", 0.4945, 0.9864, 0.4467], ["Si", 0.7798, 0.2745, 0.4454], ["Si", 0.542, 0.5191, 0.4502], ["Si", 0.7448, 0.7274, 0.4429], ["Si", 0.1259, 0.3691, 0.3985], ["Si", 0.3823, 0.1316, 0.4054], ["Si", 0.1444, 0.8737, 0.4], ["Si", 0.3821, 0.6222, 0.4091], ["Si", 0.6362, 0.3791, 0.4019], ["Si", 0.8828, 0.1213, 0.4043], ["Si", 0.6331, 0.8751, 0.4023], ["Si", 0.8909, 0.6194, 0.4034], ["Si", 0.9976, 0.2468, 0.3562], ["Si", 0.2597, 0.0077, 0.3572], ["Si", 0.0069, 0.7522, 0.3586], ["Si", 0.2551, 0.504, 0.3599], ["Si", 0.504, 0.2547, 0.3592], ["Si", 0.7538, 0.0027, 0.3584], ["Si", 0.5003, 0.7486, 0.3595], ["Si", 0.7577, 0.5044, 0.3571], ["Si", 0.125, 0.125, 0.3131], ["Si", 0.375, 0.375, 0.3131], ["Si", 0.125, 0.625, 0.3131], ["Si", 0.375, 0.875, 0.3131], ["Si", 0.625, 0.125, 0.3131], ["Si", 0.875, 0.375, 0.3131], ["Si", 0.625, 0.625, 0.3131], ["Si", 0.875, 0.875, 0.3131], ["Si", 0.0, 0.0, 0.2684], ["Si", 0.25, 0.25, 0.2684], ["Si", 0.0, 0.5, 0.2684], ["Si", 0.25, 0.75, 0.2684], ["Si", 0.5, 0.0, 0.2684], ["Si", 0.75, 0.25, 0.2684], ["Si", 0.5, 0.5, 0.2684], ["Si", 0.75, 0.75, 0.2684], ["Si", 0.125, 0.375, 0.2236], ["Si", 0.375, 0.125, 0.2236], ["Si", 0.125, 0.875, 0.2236], ["Si", 0.375, 0.625, 0.2236], ["Si", 0.625, 0.375, 0.2236], ["Si", 0.875, 0.125, 0.2236], ["Si", 0.625, 0.875, 0.2236], ["Si", 0.875, 0.625, 0.2236], ["Si", 0.0, 0.25, 0.1789], ["Si", 0.25, 0.0, 0.1789], ["Si", 0.0, 0.75, 0.1789], ["Si", 0.25, 0.5, 0.1789], ["Si", 0.5, 0.25, 0.1789], ["Si", 0.75, 0.0, 0.1789], ["Si", 0.5, 0.75, 0.1789], ["Si", 0.75, 0.5, 0.1789], ["Si", 0.125, 0.125, 0.1342], ["Si", 0.375, 0.375, 0.1342], ["Si", 0.125, 0.625, 0.1342], ["Si", 0.375, 0.875, 0.1342], ["Si", 0.625, 0.125, 0.1342], ["Si", 0.875, 0.375, 0.1342], ["Si", 0.625, 0.625, 0.1342], ["Si", 0.875, 0.875, 0.1342], ["Si", 0.9929, 0.0013, 0.0891], ["Si", 0.253, 0.2515, 0.089], ["Si", 0.9933, 0.5027, 0.0924], ["Si", 0.2463, 0.7543, 0.0884], ["Si", 0.4978, 0.0012, 0.0883], ["Si", 0.7418, 0.2596, 0.0882], ["Si", 0.4943, 0.501, 0.0874], ["Si", 0.7464, 0.7562, 0.0884], ["Si", 0.121, 0.3832, 0.0503], ["Si", 0.3706, 0.121, 0.0414], ["Si", 0.111, 0.8711, 0.0431], ["Si", 0.3709, 0.6308, 0.0432], ["Si", 0.6175, 0.3822, 0.0384], ["Si", 0.8666, 0.132, 0.0462], ["Si", 0.6203, 0.88, 0.0419], ["Si", 0.8659, 0.6186, 0.047], ["Si", 0.0147, 0.2436, 0.0078], ["Si", 0.2128, 0.0191, 0.0015], ["Si", 0.0041, 0.716, 0.0013], ["Si", 0.2167, 0.5243, 0.0043], ["Si", 0.5167, 0.224, 0.9967], ["Si", 0.7284, 0.029, 0.9998], ["Si", 0.4921, 0.7566, 0.9973], ["Si", 0.7166, 0.5428, 0.9968], ["O", 0.4442, 0.2662, 0.9432], ["O", 0.8858, 0.7897, 0.7339], ["O", 0.815, 0.5751, 0.7576], ["O", 0.5508, 0.0442, 0.4921], ["Si", 0.5044, 0.765, 0.7032], ["O", 0.6877, 0.8704, 0.5978], ["Al", 0.4417, 0.0225, 0.6567], ["O", 0.4906, 0.9187, 0.701], ["O", 0.39, 0.7228, 0.7342], ["O", 0.4913, 0.5084, 0.9329], ["Si", 0.0335, 0.0773, 0.7455], ["O", 0.4083, 0.141, 0.6984], ["O", 0.3047, 0.9392, 0.7595], ["O", 0.8978, 0.8615, 0.5603], ["O", 0.135, 0.0043, 0.8543], ["O", 0.1129, 0.6207, 0.984], ["O", 0.2315, 0.751, 0.4985], ["O", 0.8716, 0.2561, 0.8822], ["O", 0.3095, 0.9852, 0.6307], ["Al", 0.6723, 0.4035, 0.6804], ["O", 0.733, 0.7802, 0.8026], ["O", 0.4833, 0.7544, 0.9374], ["O", 0.1319, 0.1206, 0.4599], ["O", 0.751, 0.5106, 0.6513], ["O", 0.1208, 0.1399, 0.9993], ["O", 0.5048, 0.1806, 0.8624], ["O", 0.6254, 0.9712, 0.8423], ["O", 0.7716, 0.5088, 0.9479], ["Si", 0.2734, 0.704, 0.859], ["O", 0.8163, 0.0421, 0.6359], ["Si", 0.9903, 0.2647, 0.913], ["O", 0.989, 0.5261, 0.6262], ["Al", 0.3594, 0.8834, 0.934], ["O", 0.862, 0.9788, 0.8303], ["O", 0.9693, 0.224, 0.6736], ["Si", 0.2918, 0.2906, 0.5887], ["O", 0.0763, 0.0502, 0.6142], ["O", 0.6925, 0.1009, 0.5632], ["O", 0.126, 0.6772, 0.5695], ["O", 0.708, 0.4183, 0.8697], ["O", 0.0239, 0.5428, 0.8034], ["Si", 0.9176, 0.4767, 0.7763], ["O", 0.9955, 0.7633, 0.8307], ["O", 0.2549, 0.1564, 0.572], ["O", 0.6274, 0.1319, 0.9811], ["O", 0.8166, 0.7685, 0.4873], ["O", 0.4128, 0.3392, 0.5629], ["Si", 0.8555, 0.5904, 0.6262], ["O", 0.5213, 0.3617, 0.6816], ["Si", 0.6937, 0.0197, 0.6083], ["Si", 0.2224, 0.312, 0.8642], ["Si", 0.1963, 0.4335, 0.5171], ["O", 0.3921, 0.8839, 0.4596], ["O", 0.5187, 0.0975, 0.7804], ["Al", 0.1814, 0.3125, 0.7572], ["O", 0.5718, 0.0658, 0.6318], ["O", 0.2758, 0.8192, 0.8911], ["Si", 0.4141, 0.1508, 0.902], ["O", 0.8686, 0.7396, 0.6414], ["Si", 0.868, 0.867, 0.9293], ["O", 0.143, 0.7734, 0.7312], ["Si", 0.0181, 0.8519, 0.733], ["Si", 0.3986, 0.6499, 0.6139], ["Si", 0.2765, 0.7945, 0.7587], ["Si", 0.7502, 0.889, 0.8406], ["Si", 0.0164, 0.6274, 0.8481], ["O", 0.8044, 0.9754, 0.9575], ["O", 0.7042, 0.2016, 0.8225], ["Al", 0.0097, 0.9204, 0.8347], ["O", 0.7699, 0.3251, 0.7138], ["Si", 0.9062, 0.2737, 0.7174], ["O", 0.21, 0.9811, 0.9463], ["Si", 0.1095, 0.0082, 0.9061], ["Si", 0.3891, 0.2935, 0.6875], ["Si", 0.209, 0.0254, 0.5946], ["Si", 0.7606, 0.5384, 0.8957], ["Si", 0.7815, 0.3092, 0.845], ["O", 0.2609, 0.7373, 0.807], ["O", 0.8963, 0.5786, 0.8768], ["O", 0.2756, 0.4372, 0.9651], ["O", 0.4372, 0.021, 0.9223], ["O", 0.9108, 0.1573, 0.7523], ["O", 0.2745, 0.1826, 0.8866], ["O", 0.1777, 0.3961, 0.5716], ["O", 0.3119, 0.5261, 0.5217], ["O", 0.1527, 0.6178, 0.8705], ["O", 0.7867, 0.9998, 0.4949], ["O", 0.6382, 0.6316, 0.4577], ["Al", 0.1358, 0.5547, 0.6057], ["O", 0.3546, 0.7542, 0.5788], ["O", 0.4076, 0.6376, 0.8661], ["O", 0.2801, 0.5727, 0.6308], ["O", 0.2057, 0.3224, 0.8126], ["O", 0.7956, 0.6386, 0.5783], ["O", 0.197, 0.9201, 0.5571], ["O", 0.0763, 0.4915, 0.4937], ["O", 0.0047, 0.928, 0.4859], ["O", 0.6172, 0.6523, 0.9921], ["O", 0.9096, 0.7551, 0.9611], ["O", 0.999, 0.904, 0.907], ["Si", 0.8777, 0.8893, 0.5089], ["O", 0.8836, 0.3743, 0.4618], ["Si", 0.4422, 0.475, 0.5429], ["O", 0.3716, 0.8609, 0.9912], ["Si", 0.8092, 0.7838, 0.5937], ["O", 0.7099, 0.2253, 0.4892], ["O", 0.0133, 0.9816, 0.7009], ["O", 0.151, 0.1604, 0.7441], ["O", 0.9987, 0.386, 0.7402], ["O", 0.7766, 0.8309, 0.8896], ["Si", 0.5889, 0.1091, 0.8262], ["Al", 0.4258, 0.0296, 0.7433], ["Al", 0.9631, 0.0766, 0.6504], ["O", 0.9654, 0.3125, 0.9627], ["O", 0.6406, 0.7275, 0.7238], ["O", 0.037, 0.1283, 0.9202], ["O", 0.0403, 0.9502, 0.7753], ["O", 0.5282, 0.4632, 0.5], ["O", 0.3135, 0.2943, 0.6408], ["O", 0.2437, 0.3124, 0.4912], ["Si", 0.6814, 0.0932, 0.5113], ["O", 0.3031, 0.3538, 0.7244], ["O", 0.6488, 0.6352, 0.887], ["Si", 0.3832, 0.41, 0.9308], ["O", 0.8529, 0.3731, 0.8048], ["Si", 0.2256, 0.7748, 0.5517], ["O", 0.4875, 0.5607, 0.5832], ["Si", 0.5097, 0.6366, 0.9048], ["Si", 0.7651, 0.7193, 0.7552], ["O", 0.3314, 0.4025, 0.8817], ["O", 0.4824, 0.7074, 0.6544], ["O", 0.0946, 0.3454, 0.8886]]}, "structure_after_r2scan": {"lattice_angstrom": [[10.88, 0.0, 0.0], [0.0, 10.88, 0.0], [0.0, 0.0, 30.403]], "sites_fractional": [["Si", 0.0375, 0.0132, 0.4437], ["Si", 0.2225, 0.2311, 0.445], ["Si", 0.9928, 0.4658, 0.4471], ["Si", 0.284, 0.7809, 0.4501], ["Si", 0.4908, 0.9849, 0.4469], ["Si", 0.7798, 0.2728, 0.4456], ["Si", 0.5422, 0.5193, 0.4501], ["Si", 0.7445, 0.7243, 0.443], ["Si", 0.1251, 0.3685, 0.3982], ["Si", 0.3811, 0.1302, 0.4054], ["Si", 0.1419, 0.8733, 0.4008], ["Si", 0.3819, 0.6215, 0.4094], ["Si", 0.6354, 0.3773, 0.4025], ["Si", 0.8816, 0.1201, 0.4045], ["Si", 0.6324, 0.8742, 0.4034], ["Si", 0.8894, 0.6177, 0.4031], ["Si", 0.9964, 0.2457, 0.3561], ["Si", 0.2578, 0.0063, 0.3572], ["Si", 0.0057, 0.7515, 0.3585], ["Si", 0.2549, 0.5038, 0.3596], ["Si", 0.5033, 0.2537, 0.3589], ["Si", 0.7524, 0.0013, 0.3585], ["Si", 0.5005, 0.7485, 0.3596], ["Si", 0.7564, 0.5025, 0.357], ["Si", 0.125, 0.125, 0.3131], ["Si", 0.375, 0.375, 0.3131], ["Si", 0.125, 0.625, 0.3131], ["Si", 0.375, 0.875, 0.3131], ["Si", 0.625, 0.125, 0.3131], ["Si", 0.875, 0.375, 0.3131], ["Si", 0.625, 0.625, 0.3131], ["Si", 0.875, 0.875, 0.3131], ["Si", 0.0, 0.0, 0.2684], ["Si", 0.25, 0.25, 0.2684], ["Si", 0.0, 0.5, 0.2684], ["Si", 0.25, 0.75, 0.2684], ["Si", 0.5, 0.0, 0.2684], ["Si", 0.75, 0.25, 0.2684], ["Si", 0.5, 0.5, 0.2684], ["Si", 0.75, 0.75, 0.2684], ["Si", 0.125, 0.375, 0.2236], ["Si", 0.375, 0.125, 0.2236], ["Si", 0.125, 0.875, 0.2236], ["Si", 0.375, 0.625, 0.2236], ["Si", 0.625, 0.375, 0.2236], ["Si", 0.875, 0.125, 0.2236], ["Si", 0.625, 0.875, 0.2236], ["Si", 0.875, 0.625, 0.2236], ["Si", 0.0, 0.25, 0.1789], ["Si", 0.25, 0.0, 0.1789], ["Si", 0.0, 0.75, 0.1789], ["Si", 0.25, 0.5, 0.1789], ["Si", 0.5, 0.25, 0.1789], ["Si", 0.75, 0.0, 0.1789], ["Si", 0.5, 0.75, 0.1789], ["Si", 0.75, 0.5, 0.1789], ["Si", 0.125, 0.125, 0.1342], ["Si", 0.375, 0.375, 0.1342], ["Si", 0.125, 0.625, 0.1342], ["Si", 0.375, 0.875, 0.1342], ["Si", 0.625, 0.125, 0.1342], ["Si", 0.875, 0.375, 0.1342], ["Si", 0.625, 0.625, 0.1342], ["Si", 0.875, 0.875, 0.1342], ["Si", 0.994, 0.0001, 0.0892], ["Si", 0.2527, 0.2507, 0.0891], ["Si", 0.9937, 0.5021, 0.0925], ["Si", 0.2471, 0.7531, 0.0885], ["Si", 0.4986, 0.0003, 0.0884], ["Si", 0.7426, 0.2579, 0.0883], ["Si", 0.4953, 0.4995, 0.0877], ["Si", 0.7473, 0.7551, 0.0888], ["Si", 0.1195, 0.3809, 0.0502], ["Si", 0.3691, 0.1183, 0.0415], ["Si", 0.1111, 0.8693, 0.0432], ["Si", 0.3716, 0.6283, 0.0438], ["Si", 0.618, 0.3799, 0.0383], ["Si", 0.8667, 0.1296, 0.0462], ["Si", 0.6206, 0.8773, 0.0424], ["Si", 0.8658, 0.6172, 0.0472], ["Si", 0.0129, 0.242, 0.0077], ["Si", 0.2097, 0.0192, 0.0019], ["Si", 0.0053, 0.7134, 0.0019], ["Si", 0.2178, 0.5216, 0.0055], ["Si", 0.5176, 0.2188, 0.998], ["Si", 0.7287, 0.0247, 0.0007], ["Si", 0.4932, 0.7526, 0.9979], ["Si", 0.7169, 0.5403, 0.9973], ["O", 0.4446, 0.2611, 0.9436], ["O", 0.882, 0.7896, 0.7341], ["O", 0.8107, 0.5744, 0.7569], ["O", 0.5451, 0.0466, 0.4922], ["Si", 0.4999, 0.7634, 0.7026], ["O", 0.6824, 0.8673, 0.5992], ["Al", 0.437, 0.0206, 0.6559], ["O", 0.4851, 0.9167, 0.7003], ["O", 0.3867, 0.721, 0.7342], ["O", 0.4929, 0.504, 0.933], ["Si", 0.0296, 0.0758, 0.7452], ["O", 0.4039, 0.1389, 0.6978], ["O", 0.302, 0.9373, 0.7594], ["O", 0.8908, 0.8613, 0.5604], ["O", 0.1369, 0.9966, 0.8545], ["O", 0.1151, 0.6187, 0.9847], ["O", 0.2281, 0.7472, 0.4978], ["O", 0.8748, 0.2519, 0.8801], ["O", 0.3041, 0.9852, 0.6304], ["Al", 0.6675, 0.3976, 0.6778], ["O", 0.7312, 0.7771, 0.8026], ["O", 0.4831, 0.7495, 0.9374], ["O", 0.1292, 0.1223, 0.461], ["O", 0.7489, 0.5061, 0.6504], ["O", 0.1208, 0.1408, 0.9981], ["O", 0.5047, 0.1752, 0.8629], ["O", 0.6247, 0.9675, 0.842], ["O", 0.7731, 0.5075, 0.9483], ["Si", 0.2723, 0.6995, 0.8593], ["O", 0.8107, 0.0419, 0.6364], ["Si", 0.9906, 0.2605, 0.9123], ["O", 0.985, 0.5231, 0.6244], ["Al", 0.3589, 0.8781, 0.9347], ["O", 0.8616, 0.9742, 0.8308], ["O", 0.9691, 0.217, 0.6743], ["Si", 0.2858, 0.2894, 0.5877], ["O", 0.0712, 0.0441, 0.6134], ["O", 0.689, 0.0963, 0.5629], ["O", 0.1219, 0.6787, 0.5697], ["O", 0.7075, 0.4117, 0.8712], ["O", 0.0205, 0.5384, 0.8024], ["Si", 0.9123, 0.4749, 0.7752], ["O", 0.996, 0.7589, 0.8303], ["O", 0.2479, 0.1552, 0.5715], ["O", 0.6269, 0.1267, 0.9814], ["O", 0.822, 0.7635, 0.4867], ["O", 0.4089, 0.3376, 0.5632], ["Si", 0.8513, 0.5871, 0.6247], ["O", 0.5164, 0.3568, 0.6798], ["Si", 0.6893, 0.0173, 0.6082], ["Si", 0.2237, 0.3089, 0.8646], ["Si", 0.1937, 0.4325, 0.5158], ["O", 0.3895, 0.8832, 0.4618], ["O", 0.5148, 0.0936, 0.7805], ["Al", 0.1826, 0.3084, 0.7578], ["O", 0.5682, 0.0645, 0.632], ["O", 0.2717, 0.8114, 0.8929], ["Si", 0.4139, 0.1464, 0.9024], ["O", 0.8643, 0.7355, 0.6407], ["Si", 0.8674, 0.8628, 0.9296], ["O", 0.1394, 0.7713, 0.7323], ["Si", 0.0148, 0.8506, 0.7335], ["Si", 0.3941, 0.647, 0.6131], ["Si", 0.2739, 0.7929, 0.7591], ["Si", 0.7492, 0.8851, 0.8408], ["Si", 0.0152, 0.6222, 0.8473], ["O", 0.8037, 0.9705, 0.9581], ["O", 0.7019, 0.198, 0.8224], ["Al", 0.009, 0.9157, 0.8353], ["O", 0.7643, 0.3186, 0.7113], ["Si", 0.9013, 0.2705, 0.7166], ["O", 0.209, 0.977, 0.947], ["Si", 0.11, 0.0029, 0.9062], ["Si", 0.3836, 0.2906, 0.6861], ["Si", 0.2044, 0.0234, 0.5935], ["Si", 0.7605, 0.5337, 0.896], ["Si", 0.7798, 0.3056, 0.8446], ["O", 0.2614, 0.7367, 0.8076], ["O", 0.8955, 0.5736, 0.8761], ["O", 0.2788, 0.435, 0.9663], ["O", 0.4353, 0.0158, 0.9222], ["O", 0.9071, 0.1559, 0.7524], ["O", 0.2749, 0.179, 0.8866], ["O", 0.1738, 0.3942, 0.5706], ["O", 0.3084, 0.5252, 0.5222], ["O", 0.152, 0.6109, 0.8693], ["O", 0.7776, 0.9919, 0.4943], ["O", 0.6374, 0.6315, 0.4601], ["Al", 0.1318, 0.553, 0.6042], ["O", 0.3511, 0.7522, 0.5784], ["O", 0.4073, 0.6342, 0.8662], ["O", 0.2752, 0.5706, 0.6302], ["O", 0.2084, 0.319, 0.8129], ["O", 0.7894, 0.6366, 0.5775], ["O", 0.1961, 0.9188, 0.556], ["O", 0.0736, 0.4914, 0.4933], ["O", 0.0019, 0.934, 0.4876], ["O", 0.6186, 0.6502, 0.9915], ["O", 0.9121, 0.7516, 0.9611], ["O", 0.9972, 0.9011, 0.9065], ["Si", 0.8749, 0.8874, 0.5084], ["O", 0.8831, 0.3723, 0.4628], ["Si", 0.4388, 0.4728, 0.5425], ["O", 0.3732, 0.8563, 0.9916], ["Si", 0.8037, 0.7812, 0.5932], ["O", 0.7119, 0.2227, 0.4899], ["O", 0.0105, 0.9789, 0.7009], ["O", 0.1479, 0.1578, 0.7453], ["O", 0.9904, 0.3844, 0.7391], ["O", 0.7759, 0.8267, 0.8898], ["Si", 0.5871, 0.1051, 0.826], ["Al", 0.4222, 0.0282, 0.7426], ["Al", 0.9592, 0.0719, 0.6498], ["O", 0.9627, 0.3071, 0.9618], ["O", 0.6364, 0.7283, 0.7238], ["O", 0.0387, 0.1244, 0.919], ["O", 0.0362, 0.9492, 0.7755], ["O", 0.5248, 0.4602, 0.4998], ["O", 0.3059, 0.2909, 0.6401], ["O", 0.2441, 0.3123, 0.4905], ["Si", 0.6777, 0.0906, 0.5106], ["O", 0.3, 0.3513, 0.7237], ["O", 0.6486, 0.6301, 0.8868], ["Si", 0.3845, 0.4058, 0.9316], ["O", 0.8449, 0.3728, 0.8036], ["Si", 0.2226, 0.7731, 0.5507], ["O", 0.4841, 0.5579, 0.5831], ["Si", 0.5099, 0.632, 0.9048], ["Si", 0.7613, 0.7182, 0.7548], ["O", 0.3321, 0.3989, 0.8825], ["O", 0.4769, 0.7042, 0.6542], ["O", 0.0953, 0.3422, 0.8885]]}, "definitions": "The barrier for holes is the channel's valence edge less the insulator's, and that for electrons is the insulator's conduction edge less the channel's. By our own rule, the glass's valence edge passes over one filled level for every 20 anions, which in oxides usually puts it 0.2 to 0.7 eV under the highest, and with nitrogen can put it further. Its conduction edge passes over up to as many empty levels that are spread over fewer than ten atoms.", "run_times": ["r²SCAN and HSE06 on the channel's crystal in our DFT code (8 atoms): 26 s on 16 vCPUs (Intel Xeon).", "melt, quench and vibrations of the glass with PET-MAD, 6 runs (116 atoms): 2,184 to 2,346 s each on 4 vCPUs (AMD EPYC).", "r²SCAN relaxation of the glass in our DFT code, 6 runs (116 atoms): 107 to 225 s each on 16 vCPUs (AMD EPYC, Intel Xeon).", "levels of the glass in our DFT code, once with HSE06 and twice with dielectric-dependent PBE0, 6 runs (116 atoms): 189 to 423 s each on 16 vCPUs (AMD EPYC).", "melt and quench of the insulator on the channel with PET-MAD, 10 runs (220 atoms): 942 to 1,181 s each on 16 vCPUs (AMD EPYC).", "r²SCAN relaxation of the stack in our DFT code, 10 runs (220 atoms): 77 to 316 s each on 16 vCPUs (AMD EPYC, Intel Xeon)."]}